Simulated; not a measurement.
{"formula": "Zr3Cu3Zn8", "space_group": "Immm", "property": "Bader charges", "method": {"name": "r²SCAN, with Bader's analysis of the density", "program": "our DFT code", "known_error": "In our tests on over 100 crystals, our DFT code's and VASP's mean charges of an element differed by 0.01 e in the median, and by about 0.3 e at most, in perchlorates, where our DFT code's match a calculation with all the electrons."}, "notes": ["Sites are numbered by element in the order of the structure's list, and are given only where an element's atoms differ by 0.05 e or more.", "A Bader charge is not an oxidation state: in a salt it's usually smaller, and in an alloy it also counts how the atoms share the space.", "Our own script averages the atoms' charges, and gives any maximum of the density on a bond between two like atoms of a non-metal or metalloid to those atoms.", "Electrons between the atoms, as in an electride, count as an atom's unless the density has a maximum there."], "values": {"mean_charges_e": {"Zr": 1.48, "Cu": -0.34, "Zn": -0.43}, "charges_of_unlike_sites_e": {"Zr1": 1.44, "Zr2": 1.5, "Cu1": -0.29, "Cu2": -0.36, "Zn1": -0.35, "Zn2": -0.5}, "mean_basin_volumes_Å3": {"Zr": 15.5, "Cu": 13.7, "Zn": 15.7}}, "structure": {"cell": {"a": 4.187, "b": 8.549, "c": 11.924}, "sites": [["Zr", "2a", 0, 0, 0], ["Zr", "4i", 0, 0, 0.2896], ["Cu", "2d", 0.5, 0, 0.5], ["Cu", "4h", 0, 0.1602, 0.5], ["Zn", "8l", 0, 0.2872, 0.1356], ["Zn", "8l", 0, 0.3597, 0.3503]], "relaxed_in": "r²SCAN", "starting_structure": "a calculated one from the Alexandria database"}, "ground_state": {"method": "r²SCAN", "program": "our DFT code", "energy_above_hull_meV_per_atom": 43, "magnetic_order": "none"}, "run_times": {"this_property": ["Our DFT code, r²SCAN single point with Bader charges (14 atoms, 432 k-points): 12 s on 16 vCPUs (AMD EPYC)."]}}